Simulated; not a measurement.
{"material": "P4₂/nmc ZrO₂(001) on Im-3m Nb(100)", "what": "A dielectric film's permittivity, and the inverse capacitance of its ideal interface, calculated in r²SCAN+rVV10", "check_against_measurements": "The interface capacitance from this method failed its check against measurements, so it is only an ideal, abrupt interface's and shouldn't be taken for a real device's. On six measured capacitors it did worse than guessing, being about 60 m²/F too low for two of amorphous Al₂O₃, for which sapphire stood in, and from 7 too low to 9 too high for the others. The permittivities were far better than guessing, but also missed the bars that were set beforehand: the static one through a few crystals with soft modes, and the electronic one narrowly.", "cell": {"method": "Both lattices are from r²SCAN+rVV10 in VASP, and the electrode is strained to fit the film. This is the pair's smallest fit, whose faces needn't be those that would grow. The learned potential PET-MAD, with D3's dispersion, relaxed 32 placings and chose the endings and how the two lie. r²SCAN+rVV10 in our DFT code then relaxed the stack to 0.01 eV/Å, within any symmetry that it nearly had, and with the electrode's last 3 Å held where that potential left it. The DFT runs have no spin. It wasn't searched for unstable modes, and nothing tests whether the two would react.", "film": {"bulk_lattice_lengths_A": [3.596, 3.596, 5.201], "atoms": 108, "thickness_between_outer_atoms_A": 23.0, "plane_at_the_interface_before_relaxing": "4 O"}, "electrode": {"bulk_lattice_lengths_A": [3.294, 3.294, 3.294], "atoms": 30, "thickness_between_outer_atoms_A": 8.4, "plane_at_the_interface_before_relaxing": "5 Nb", "strain_in_the_plane": "−2.4% and −2.4%"}, "shortest_distance_across": "2.03 Å, from the electrode's Nb to the film's O"}, "definitions": "The permittivity is along the film's normal. For a film of thickness t, 1/C per area is t/(ε ε₀) plus this one interface's inverse capacitance, and a capacitor's other interface adds its own. t counts from where the film would begin if all its atoms had the density of its middle, and each Å by which that plane is moved into the film adds 11.29/ε m²/F. A negative value only means that the film acts thinner than t. The added oxide thickness is the same quantity in Å of SiO₂. The electrode's imperfect screening is included. A small part of that, the Fermi level's rise within its bands, was worked out from its levels outside the program. Here t counts from 1.40 Å above the electrode's highest atom. Our DFT code's own output counts t from the input's dielectric_boundary, midway between the two sides, and lacks that small part, so it prints another value.", "with_relaxed_ions": {"method": "r²SCAN+rVV10, on 4×4 k-points with 0.15 eV of Gaussian smearing. A charged sheet over the film draws in 3×10¹² electrons per cm², and the values come from a straight line through the potential's change in the film. The ions relax in its field, at 0 K, with the film free along its normal and in shear but clamped in its plane. Constant forces cancel those that the first relaxation left.", "program": "Our DFT code (PAW, 500 eV)", "known_error": "The permittivity was a median of 4% from measurements at room temperature, on 39 crystals, but four of the five measured above 30 came out 18 to 110% too high. The inverse capacitance failed its check, and in trials on about 40 stacks a thicker film, a tighter relaxation or an electrode's finer k-mesh moved it by up to 0.8 m²/F, but for one that then fell into another structure.", "warnings": ["Some of these results are doubtful; see the notes after them."], "errors_from_the_lines_bend_and_any_leak_alone": {"permittivity": 0.4, "inverse_capacitance_m2_per_F": 0.2}, "static_permittivity": 17.5, "inverse_interface_capacitance_m2_per_F": -0.7, "added_oxide_thickness_A": -0.2, "notes_on_the_results": {"warnings": ["The gate stack's results may be inaccurate because the permittivity varies by 2.1% near the middle of the film. Use a thicker film of one material."]}}, "with_frozen_ions": {"method": "r²SCAN+rVV10, on 4×4 k-points with 0.15 eV of Gaussian smearing. A charged sheet over the film draws in 3×10¹² electrons per cm², and the values come from a straight line through the potential's change in the film. The ions are frozen.", "program": "Our DFT code (PAW, 500 eV)", "known_error": "The permittivity was 5% too high on average, against 36 measured crystals. This inverse capacitance wasn't compared with measurements. A k-mesh twice as fine moved it by up to 0.3 m²/F on ten electrodes. VASP repeated it within 0.5 on five of the six stacks that had a value in both codes.", "errors_from_the_lines_bend_and_any_leak_alone": {"permittivity": 0.02, "inverse_capacitance_m2_per_F": 0.1}, "electronic_permittivity": 4.7, "inverse_interface_capacitance_m2_per_F": -2.1, "added_oxide_thickness_A": -0.7}, "bulk_crystal": {"method": "The dielectric response of the film's bulk crystal in r²SCAN+rVV10, along the film's normal, at 0 K and in a fixed cell", "program": "our DFT code", "known_error": "Against measurements, the electronic value was 5% too high on average (41 crystals). The static one was a median of 5% off (43), but up to 60% too high where a mode is soft, and over three times too high in rutile.", "warnings": ["Some of these results are doubtful; see the notes after them."], "pressure_at_this_lattice_GPa": -0.3, "static_permittivity": 18.1, "electronic_permittivity": 4.73, "notes_on_the_results": {"warnings": ["The static dielectric tensor may be off by 0.1% because a polar mode is soft. Rerun with .accuracy('high') and without any SCF tolerance, then compare the two tensors."]}}, "structure": {"about": "As relaxed above. The first 108 atoms are the film's.", "cell_in_the_plane_A": [[7.192, 0.0], [0.0, 7.192]], "symbols": "O Zr O O Zr O O Zr O O Zr O O Zr O O Zr O O Zr O O Zr O O Zr O O Zr O O Zr O O Zr O O Zr O O Zr O O Zr O O Zr O O Zr O O Zr O O Zr O O Zr O O Zr O O Zr O O Zr O O Zr O O Zr O O Zr O O Zr O O Zr O O Zr O O Zr O O Zr O O Zr O O Zr O O Zr O O Zr O O Zr O Nb Nb Nb Nb Nb Nb Nb Nb Nb Nb Nb Nb Nb Nb Nb Nb Nb Nb Nb Nb Nb Nb Nb Nb Nb Nb Nb Nb Nb Nb", "positions_A": "1.71 0.11 38.96; 1.71 1.94 38.03; 7.10 1.63 37.11; 1.71 -0.20 36.31; 7.11 0.07 35.36; 7.10 1.85 34.36; 1.71 0.07 33.75; 1.71 1.87 32.74; -0.09 1.86 31.72; 1.71 0.06 31.16; -0.09 0.06 30.13; -0.09 1.86 29.11; 1.71 0.06 28.56; 1.71 1.86 27.53; -0.09 1.86 26.51; 1.71 0.06 25.96; -0.08 0.06 24.92; -0.08 1.86 23.92; 1.72 0.06 23.35; 1.72 1.85 22.32; -0.08 1.83 21.36; 1.75 0.06 20.74; -0.06 7.28 19.81; 7.09 1.85 18.85; 1.52 7.17 18.05; 1.19 1.89 17.18; 6.54 1.64 16.26; 1.71 3.70 38.96; 1.71 5.54 38.03; 7.11 5.23 37.11; 1.71 3.39 36.31; 7.11 3.66 35.36; 7.10 5.44 34.36; 1.71 3.67 33.75; 1.71 5.46 32.74; -0.09 5.46 31.72; 1.71 3.66 31.16; -0.09 3.66 30.13; -0.09 5.46 29.11; 1.71 3.66 28.56; 1.71 5.46 27.53; -0.09 5.45 26.51; 1.72 3.65 25.95; -0.09 3.65 24.93; -0.08 5.45 23.92; 1.73 3.65 23.33; 1.74 5.45 22.31; -0.09 5.52 21.35; 1.68 3.72 20.68; 7.08 3.71 19.70; 6.66 5.54 18.87; 1.24 3.80 17.94; 1.89 5.46 16.94; 7.11 5.66 16.23; 5.31 -0.40 38.97; 5.31 1.36 38.04; 3.51 1.63 37.11; 5.31 -0.03 36.31; 3.50 0.07 35.36; 3.51 1.85 34.36; 5.31 0.06 33.75; 5.31 1.85 32.74; 3.51 1.86 31.72; 5.31 0.07 31.15; 3.51 0.06 30.13; 3.51 1.86 29.10; 5.31 0.06 28.56; 5.31 1.86 27.53; 3.51 1.86 26.48; 5.31 0.06 25.95; 3.51 0.06 24.93; 3.52 1.85 23.87; 5.31 0.06 23.34; 5.28 1.85 22.31; 3.49 1.93 21.23; 5.23 0.14 20.68; 3.49 0.14 19.57; 3.14 2.00 18.60; 4.90 0.23 17.94; 4.62 2.04 16.90; 2.83 1.40 15.95; 5.31 3.20 38.97; 5.31 4.96 38.04; 3.51 5.23 37.11; 5.31 3.56 36.31; 3.50 3.66 35.36; 3.51 5.44 34.36; 5.31 3.65 33.75; 5.31 5.45 32.74; 3.51 5.46 31.72; 5.31 3.66 31.16; 3.51 3.66 30.13; 3.51 5.46 29.10; 5.31 3.66 28.56; 5.31 5.45 27.53; 3.51 5.45 26.49; 5.30 3.65 25.96; 3.51 3.65 24.92; 3.51 5.46 23.88; 5.30 3.66 23.37; 5.30 5.44 22.33; 3.53 5.42 21.26; 5.32 3.65 20.79; 3.55 3.69 19.77; 3.41 5.42 18.61; 5.18 3.58 18.13; 5.33 5.48 17.25; 3.75 5.93 15.93; 4.05 2.17 6.00; 4.78 4.33 7.54; 4.05 2.18 9.21; 4.75 4.37 10.95; 4.13 2.19 12.65; 4.38 4.52 14.41; 5.49 6.48 6.00; 6.21 1.45 7.54; 5.49 6.50 9.21; 6.21 1.50 10.97; 5.43 6.56 12.67; 6.46 1.62 14.22; 1.18 0.73 6.00; 1.90 2.89 7.54; 1.18 0.73 9.20; 1.93 2.91 10.94; 1.18 0.78 12.52; 2.22 2.79 14.35; 2.62 5.05 6.00; 3.34 0.01 7.54; 2.63 5.05 9.21; 3.33 0.02 10.99; 2.56 5.05 12.56; 3.07 7.16 14.38; 6.93 3.61 6.00; 0.46 5.77 7.54; 6.93 3.61 9.20; 0.42 5.76 10.95; 6.92 3.68 12.61; 0.36 5.86 14.26"}, "run_times": ["structure search with the learned potential PET-MAD and D3 (138 atoms): 386 s on 16 vCPUs (AMD EPYC).", "r²SCAN+rVV10 relaxation of the stack in our DFT code (138 atoms): 1,389 s on 16 vCPUs (AMD EPYC).", "r²SCAN+rVV10 gating of the stack with frozen ions in our DFT code (138 atoms): 445 s on 32 vCPUs (AMD EPYC).", "r²SCAN+rVV10 gating of the stack with relaxed ions in our DFT code (138 atoms): 2,742 s on 60 vCPUs (Intel Xeon).", "r²SCAN+rVV10 dielectric response of the bulk crystal in our DFT code (6 atoms): 16 s on 16 vCPUs (AMD EPYC)."]}